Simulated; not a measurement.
{"formula": "VFeCo4Ga2", "space_group": "R-3m", "property": "electric field gradients and quadrupole couplings", "method": {"name": "r²SCAN", "program": "dft", "known_error": "In our tests on 74 crystals, none a known magnet or with a U, 83 quadrupole couplings lay typically 10% from the measured ones, but small ones can be far off, and in four salts with nearly degenerate d orbitals Fe's Mössbauer splittings were mostly 1.6 to 3 times too large."}, "notes": ["The gradients are for atoms at rest. Vzz is the tensor's principal value of largest size. A coupling is the size of eQVzz/h, for the isotope's tabulated quadrupole moment Q (Stone, IAEA, INDC(NDS)-0833, 2021). A site's number counts its element's sites in the structure's order.", "The gradients are those of the magnetic state, whose order, uneven filling of the orbitals or slight distortion can give a site a gradient or an asymmetry that the structure's symmetry forbids. Where it makes a site's atoms differ, the largest is given. An NQR line leaves out the hyperfine field of that order, which would split it.", "The remaining notes are on the crystal's structure and ground state.", "r²SCAN puts the magnetic metals Cr, Fe and Co too low in energy beside many of their compounds, so one that has been made can seem unstable, most of all where that element is among its competing phases.", "r²SCAN can give a metal moments that are too large, or that the real one lacks, and can choose the wrong order."], "caution": "Some of these results are doubtful; see the notes after them.", "values": {"sites": {"V": {"Vzz_1e21_V_per_m2": 1.85, "asymmetry": 0.0, "isotope": "51V", "quadrupole_coupling_size_MHz": 2.33, "highest_NQR_line_MHz": 0.498}, "Fe": {"Vzz_1e21_V_per_m2": 0.82, "asymmetry": 0.0}, "Co1": {"Vzz_1e21_V_per_m2": 2.01, "asymmetry": 0.0, "isotope": "59Co", "quadrupole_coupling_size_MHz": 20.4, "highest_NQR_line_MHz": 4.37}, "Co2": {"Vzz_1e21_V_per_m2": -0.78, "asymmetry": 0.0, "isotope": "59Co", "quadrupole_coupling_size_MHz": 7.94, "highest_NQR_line_MHz": 1.7}, "Ga": {"Vzz_1e21_V_per_m2": -0.97, "asymmetry": 0.0, "Vzz_axis": "along c (towards a neighbouring Co)", "isotope": "69Ga", "quadrupole_coupling_size_MHz": 4.0, "highest_NQR_line_MHz": 2.0}}}, "structure": {"cell": {"a": 4.047, "c": 19.727}, "sites": [["V", "3a", 0, 0, 0], ["Fe", "3b", 0, 0, 0.5], ["Co", "6c", 0, 0, 0.1242], ["Co", "6c", 0, 0, 0.3727], ["Ga", "6c", 0, 0, 0.2496]], "relaxed_in": "r²SCAN", "starting_structure": "a calculated one from the Materials Project"}, "ground_state": {"method": "r²SCAN", "program": "dft", "energy_above_hull_meV_per_atom": 7, "magnetic_order": "antiferromagnetic", "kind_of_order_is_decided_in_this_method": false}, "notes_on_the_results": {"notes": ["By Löwdin's projections, Ga's p orbital along the axis of Vzz holds 1.00 electrons, and the two across it 0.99 each on average. These counts move charge from anions to cations, so they compare only between sites with like neighbours, and to about 0.03 electron. In our tests an imbalance of under 0.2 electron followed the gradient poorly.", "At V, Fe, Co1 and Co2, a coarser mesh of k-points may change the gradient by up to a quarter, or by 0.04 × 10²¹ V/m² where it is small.", "The remaining notes are on the crystal's structure and ground state.", "The magnetic order is undecided, since the lowest states are too close to rank with confidence."]}, "run_times": {"this_property": ["r²SCAN single point with electric field gradients, 2 runs (16 atoms, spin-polarised): 39 s (432 k-points) and 88 s (1,024 k-points) on 16 vCPUs (AMD EPYC).", "r²SCAN single point (16 atoms, 432 k-points, spin-polarised): 50 s on 16 vCPUs (AMD EPYC).", "Together these used 47 vCPU-minutes."]}}